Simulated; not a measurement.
{"series": "Co in place of Ti at the grain boundaries of TiSi2 (C54)", "what_changes": "the boundary", "about": "These values are gathered from the members' own records, and the series may have further members that aren't given here. A pair of members is compared in the methods that have both. The methods disagree on it if two put it in opposite orders, each by more than any stated margin, and it's otherwise too close to tell if one is within that margin. Signs are counted likewise. A percentage is null where the mean size is within the margin. Agreement between methods doesn't show that they're right.", "quantities": [{"quantity": "segregation energy, in eV: the guest's lowest form at the boundary less its lowest in the bulk, so negative where it's bound", "methods_and_checks": ["r²SCAN relaxations, from a learned potential's search, with the other methods as single points on those structures, scaled to their own lattices. They're at 0 K, with one guest in a small periodic cell. A guest is kept to its named sort of site, in the bulk too, though it may prefer another. In our tests on 6 cases in conducting compounds, twice the area moved the lowest segregation energy by 0.03 eV on average (3% of the mean size, and at most 0.05 eV), and the change in the work of separation by 0.02 eV on average (2% of the mean size, and at most 0.03 eV). Harder searches on other potentials found a form over 0.05 eV lower, in the bulk or at the boundary, in 1 of 20 random cases, and on the faces in 1 of 20. The wider cells were of NiAl, RuAl and TiN, the searches were in those, ZrN and TaN, and neither had a silicide or an antisite. Too few measurements could be compared to pass or fail our segregation energies in conducting compounds. Against the only one, a loosely measured free energy in NiAl, r²SCAN bound the guest too strongly, by 438% of the measured size."], "members": [{"member": "(011) twin boundary", "r²SCAN": 0.03, "PBEsol": 0.04, "RPBE": 0.03}, {"member": "(101) twin boundary", "r²SCAN": -0.14, "PBEsol": -0.08, "RPBE": -0.11}, {"member": "(131) twin boundary", "r²SCAN": -0.76, "PBEsol": -0.71, "RPBE": -0.68}, {"member": "(113) twin boundary", "r²SCAN": -1.83, "PBEsol": -1.72, "RPBE": -1.6}], "agreement": {"margin": 0.05, "PBEsol against r²SCAN": {"on_each_member's_sign": {"agree": 3, "disagree": 0, "too_close_to_tell": 1}, "on_each_pair's_order": {"agree": 6, "disagree": 0}, "mean_difference": 0.0575, "mean_absolute_difference_as_percent_of_the_mean_size": 8.3, "mean_absolute_difference_in_changes_between_members_as_percent_of_their_mean_size": 5.0}, "RPBE against r²SCAN": {"on_each_member's_sign": {"agree": 3, "disagree": 0, "too_close_to_tell": 1}, "on_each_pair's_order": {"agree": 6, "disagree": 0}, "mean_difference": 0.085, "mean_absolute_difference_as_percent_of_the_mean_size": 12.3, "mean_absolute_difference_in_changes_between_members_as_percent_of_their_mean_size": 11.9}}}, {"quantity": "change in the ideal work of separation, in eV for each guest, when the boundary is parted into two free faces, with the guest in its lowest form on or just under either face", "methods_and_checks": ["r²SCAN relaxations, from a learned potential's search, with the other methods as single points on those structures, scaled to their own lattices. They're at 0 K, with one guest in a small periodic cell. A guest is kept to its named sort of site, in the bulk too, though it may prefer another. In our tests on 6 cases in conducting compounds, twice the area moved the lowest segregation energy by 0.03 eV on average (3% of the mean size, and at most 0.05 eV), and the change in the work of separation by 0.02 eV on average (2% of the mean size, and at most 0.03 eV). Harder searches on other potentials found a form over 0.05 eV lower, in the bulk or at the boundary, in 1 of 20 random cases, and on the faces in 1 of 20. The wider cells were of NiAl, RuAl and TiN, the searches were in those, ZrN and TaN, and neither had a silicide or an antisite. Too few measurements could be compared to pass or fail our changes to cohesion in conducting compounds. r²SCAN had the right sign for 0 of 2 guests that mechanical tests find to strengthen NiAl's boundaries, or for 2 of 2 with the guest left where the cut finds it. No other compound was checked."], "members": [{"member": "(011) twin boundary", "r²SCAN": -1.73, "PBEsol": -1.67, "RPBE": -1.53}, {"member": "(101) twin boundary", "note": "The host's moves on the faces count from a stored cell, which moves by up to 0.6 Å with no guest. In r²SCAN, on the faces, the cell without the guest is magnetic, which may be an artefact.", "r²SCAN": -1.52, "PBEsol": -1.47, "RPBE": -1.38}, {"member": "(131) twin boundary", "r²SCAN": -0.96, "PBEsol": -0.93, "RPBE": -0.89}, {"member": "(113) twin boundary", "note": "So its faces are metastable, and the value of a guest that disturbs them is unsure by up to about 0.5 eV. ", "r²SCAN": 0.0, "PBEsol": -0.03, "RPBE": -0.08}], "agreement": {"margin": 0.05, "PBEsol against r²SCAN": {"on_each_member's_sign": {"agree": 3, "disagree": 0, "too_close_to_tell": 1}, "on_each_pair's_order": {"agree": 6, "disagree": 0}, "mean_difference": 0.0275, "mean_absolute_difference_as_percent_of_the_mean_size": 4.0, "mean_absolute_difference_in_changes_between_members_as_percent_of_their_mean_size": 5.0}, "RPBE against r²SCAN": {"on_each_member's_sign": {"agree": 3, "disagree": 0, "too_close_to_tell": 1}, "on_each_pair's_order": {"agree": 6, "disagree": 0}, "mean_difference": 0.0825, "mean_absolute_difference_as_percent_of_the_mean_size": 11.6, "mean_absolute_difference_in_changes_between_members_as_percent_of_their_mean_size": 15.8}}}]}